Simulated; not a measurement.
{"molecule": "SiMe4", "what": "The cross section and rate for the ionisation of tetramethylsilane by electrons, with its polarisability, in the gas", "formula": "C4H12Si", "ligands": {"Me": "methyl"}, "about": "Each species is calculated as one molecule in vacuum, in its lowest form found. Molecules are chosen to fill series, and some have never been made.", "series": ["The ions of MMe4, in the gas", "The ions of SiMe3X, in the gas", "The ions of SiX4, in the gas", "The ions of SiH₄₋ₙMeₙ, in the gas", "The ions of SiMeₙ, in the gas", "The ions of SiMe₄₋ₙEtₙ, in the gas", "The ions of SiMe₄₋ₙ(iPr)ₙ, in the gas", "The ions of SiMe₄₋ₙ(CF3)ₙ, in the gas", "The ions of SiMe₄₋ₙ(vinyl)ₙ, in the gas", "The ions of SiMe₄₋ₙFₙ, in the gas", "The ions of SiMe₄₋ₙClₙ, in the gas", "The ions of SiMe₄₋ₙBrₙ, in the gas", "The ions of SiMe₄₋ₙIₙ, in the gas", "The ions of SiMe₄₋ₙ(NCO)ₙ, in the gas", "The ions of SiMe₄₋ₙ(NH2)ₙ, in the gas", "The ions of SiMe₄₋ₙ(NMe2)ₙ, in the gas", "The ions of SiMe₄₋ₙ(OH)ₙ, in the gas", "The ions of SiMe₄₋ₙ(OMe)ₙ, in the gas", "The ions of SiMe₄₋ₙ(OEt)ₙ, in the gas", "The ions of SiMe₄₋ₙ(SH)ₙ, in the gas"], "method": {"structure": "The lowest form found of the neutral, a singlet, from starts that the learned potential OrbMol-v2 proposed. It was relaxed in ωB97X-D3(BJ), in PySCF.", "cross_section": "The binary-encounter-Bethe (BEB) model of Kim and Rudd (Phys. Rev. A 50, 3954), a formula with no fitted constant, on the binding and kinetic energies of Hartree–Fock orbitals from PySCF 2.15.1. Those are in def2-TZVP. The level with the largest share (98%) of the orbital that ωB97X-D3(BJ)'s ion lacks is moved to ωB97M-V's vertical ionisation energy, as is any that lies above that, and the others keep Hartree–Fock's energies, which are often too deep. The rates depend strongly on those levels, so they're rougher than the peak. It's the total over all the ions that a collision gives, but leaves out excitation followed by autoionisation. Orbitals of like energies are listed together. Atoms beyond Ne have that basis uncontracted, and SBKJC core potentials, after Huo and Kim (Chem. Phys. Lett. 319, 576). Ionisation from those cores is left out.", "on_G₀W₀'s_levels": "The same sum, on ωB97X-D3(BJ)'s orbitals in that basis, with their binding energies from PySCF's G₀W₀ (density-fitted, by analytic continuation), and with no level moved. Each estimates a band of the photoelectron spectrum, without spin–orbit coupling, though beyond about 20 eV a real band often breaks up into satellites. Levels that DFT puts deeper than 40 eV only keep DFT's energies, and are marked so. A level's make-up is Löwdin's, in the free atoms' orbitals.", "dipole_and_polarisability": "ωB97M-V without its VV10 term, in PySCF, with all electrons in x2c-TZVPPall and diffuse functions. The polarisability is the electronic part alone, from the dipole in small static fields."}, "checks_against_measurements": ["On 13 measured peak cross sections of main-group molecules (etchants, CO2 and halides of Si, Ga, Ge and Sn), BEB on Hartree–Fock's levels is off by a mean of 1.54 Å² (20.6%), and it misses the limits that were set beforehand (20% in values, 50% in their differences, and 85% of those with the right sign). Its mean signed error is -9.8%, and its largest is 3.71 Å². Its differences between related molecules are 38% off, and 10 of the 11 that are clearly not zero have the right sign. On those 13, BEB on G₀W₀'s levels is off by 22.7%, and misses the limits too. On 7 more (alcohols, oxides of nitrogen and C2H2), which are too few to judge, the two are off by 12.5% and 20.6%, or 16.1% and 19.5% with a rough value for SiMe4.", "The rates, and the cross sections away from the peak, aren't checked.", "On 240 measured photoelectron bands up to 20 eV, of 50 small closed-shell molecules with no metal (matched in order), G₀W₀ is off by a mean of 0.24 eV (1.6%) and at most 1.0 eV, which passes the limit of 3% that was set beforehand. On 58 measured first bands of closed shells, many with heavy atoms, G₀W₀ is off by a mean of 0.15 eV (1.3%) and at most 0.5 eV, which passes the limit of 3% that was set beforehand. Radicals' aren't checked.", "On 16 measured polarisabilities (of hydrides, halides, three metallocenes and OsO4), ωB97M-V is off by a mean of 0.31 Å³ (3.6%), which passes the limit of 6% that was set beforehand, as do its trends. It had no case like this one, so this counts as unchecked."], "vertical_ionisation_energy_eV": {"ωB97M-V": 10.4, "PBE0-D3(BJ)": 10.12, "r²SCAN-D4": 9.9, "B2GP-PLYP-D3(BJ)": 10.42, "CCSD(T)": 10.64}, "Hartree–Fock_orbitals_[binding_eV,kinetic_eV,electrons]": [[11.5, 28.8, 6, "moved to the ionisation energy"], [14.2, 26.6, 6], [14.8, 24.9, 4], [15.3, 23.1, 6], [16.9, 20.5, 2], [24.9, 32.9, 6], [26.4, 27.3, 2], [304.6, 435.9, 8]], "BEB_cross_section_Å²": {"12 eV": 0.621, "15 eV": 1.9, "20 eV": 5.66, "30 eV": 10.8, "50 eV": 14.9, "70 eV": 15.5, "100 eV": 14.9, "200 eV": 11.5, "500 eV": 6.63, "1000 eV": 3.98}, "its_peak": {"eV": 70, "Å²": 15.5}, "BEB_rate_coefficient_for_Maxwellian_electrons_m³_per_s": {"kT = 2 eV": {"value": 3.3e-16, "with_the_methods'_highest_and_lowest_ionisation_energies": [2.9e-16, 4.4e-16]}, "kT = 3 eV": {"value": 2.9e-15, "with_the_methods'_highest_and_lowest_ionisation_energies": [2.7e-15, 3.5e-15]}, "kT = 5 eV": {"value": 2e-14, "with_the_methods'_highest_and_lowest_ionisation_energies": [1.9e-14, 2.2e-14]}, "kT = 10 eV": {"value": 1.1e-13, "with_the_methods'_highest_and_lowest_ionisation_energies": [1e-13, 1.1e-13]}}, "on_G₀W₀'s_levels": {"G₀W₀_levels_[binding_eV,kinetic_eV,electrons,make-up]": [[10.8, 29.4, 6, "69% C 2p"], [13.5, 27.2, 6, "58% C 2p, 40% H 1s"], [14.1, 25.3, 4, "60% C 2p, 37% H 1s"], [14.5, 23.4, 6, "59% C 2p, 33% H 1s"], [15.6, 20.9, 2, "60% C 2p, 22% Si 3s"], [22.0, 33.8, 6, "51% C 2s, 37% H 1s"], [23.1, 27.3, 2, "48% C 2s, 32% H 1s"], [278.7, 435.5, 8, "99% C 1s", "DFT's"]], "BEB_cross_section_Å²": {"12 eV": 0.403, "15 eV": 1.95, "20 eV": 6.04, "30 eV": 11.6, "50 eV": 15.8, "70 eV": 16.5, "100 eV": 15.8, "200 eV": 12.2, "500 eV": 6.96, "1000 eV": 4.18}, "its_peak": {"eV": 69, "Å²": 16.5}, "BEB_rate_coefficient_for_Maxwellian_electrons_m³_per_s": {"kT = 2 eV": 2.9e-16, "kT = 3 eV": 2.8e-15, "kT = 5 eV": 2.1e-14, "kT = 10 eV": 1.1e-13}, "agreement": "Its first level, at 10.83 eV, is 4% above ωB97M-V's vertical ionisation energy without its spin–orbit shift. Its peak is 6% above that on Hartree–Fock's levels, and its rate at kT = 3 eV is 2% below theirs."}, "in_ωB97M-V": {"dipole_moment_D": 0.0, "mean_polarisability_Å³": 11.6}, "atoms_in_ωB97X-D3(BJ)_Å": "Si 0.000 0.000 0.000; C -0.855 -1.315 1.027; H -1.879 -1.500 0.663; H -0.923 -1.011 2.085; H -0.305 -2.270 0.986; C -0.970 1.601 0.102; H -1.040 1.958 1.143; H -0.490 2.395 -0.494; H -1.996 1.469 -0.278; C 1.734 0.277 0.657; H 1.712 0.610 1.708; H 2.262 1.047 0.071; H 2.329 -0.650 0.609; C 0.090 -0.563 -1.786; H -0.917 -0.734 -2.200; H 0.656 -1.505 -1.877; H 0.590 0.192 -2.415", "run_times": ["ωB97X-D3(BJ) relaxations of a neutral species, with its vibrations, and its single points in four functionals and with spin–orbit coupling, and its ions at that structure, its Hartree–Fock orbitals and its dipole in small fields, in PySCF (17 atoms): 598 s on 4 vCPUs (AMD EPYC).", "ωB97X-D3(BJ) single points of a neutral and its cation, with the neutral's Hartree–Fock orbitals and G0W0 levels, in PySCF (17 atoms): 47 s on 4 vCPUs (AMD EPYC)."]}